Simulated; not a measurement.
{"formula": "Mn4Co8Ge3Si", "space_group": "R-3m", "property": "Bader charges", "method": {"name": "r²SCAN, with Bader's analysis of the density", "program": "our DFT code", "known_error": "In our tests on over 100 crystals, our DFT code's and VASP's mean charges of an element differed by 0.01 e in the median, and by about 0.3 e at most, in perchlorates, where our DFT code's match a calculation with all the electrons."}, "notes": ["Sites are numbered by element in the order of the structure's list, and are given only where an element's atoms differ by 0.05 e or more.", "A Bader charge is not an oxidation state: in a salt it's usually smaller, and in an alloy it also counts how the atoms share the space.", "Our own script averages the atoms' charges, and gives any maximum of the density on a bond between two like atoms of a non-metal or metalloid to those atoms.", "Electrons between the atoms, as in an electride, count as an atom's unless the density has a maximum there.", "The remaining notes are on the crystal's structure and ground state.", "r²SCAN puts the magnetic metals Cr, Fe and Co too low in energy beside many of their compounds, so one that has been made can seem unstable, most of all where that element is among its competing phases.", "r²SCAN can give a metal moments that are too large, or that the real one lacks, and can choose the wrong order."], "values": {"mean_charges_e": {"Mn": 0.6, "Co": -0.29, "Ge": -0.08, "Si": 0.13}, "charges_of_unlike_sites_e": {"Co1": -0.27, "Co2": -0.33, "Co3": -0.26, "Co4": -0.3}, "mean_basin_volumes_Å3": {"Mn": 9.8, "Co": 11.4, "Ge": 13.1, "Si": 11.9}}, "structure": {"cell": {"a": 4.001, "c": 39.226}, "sites": [["Mn", "6c", 0, 0, 0.1257], ["Mn", "6c", 0, 0, 0.3754], ["Co", "6c", 0, 0, 0.063], ["Co", "6c", 0, 0, 0.1867], ["Co", "6c", 0, 0, 0.3124], ["Co", "6c", 0, 0, 0.4388], ["Ge", "3a", 0, 0, 0], ["Ge", "6c", 0, 0, 0.2496], ["Si", "3b", 0, 0, 0.5]], "relaxed_in": "r²SCAN", "starting_structure": "a guess, made by putting other elements into another crystal's structure, and relaxing or resizing it with learned potentials"}, "ground_state": {"method": "r²SCAN", "program": "our DFT code", "energy_above_hull_meV_per_atom": 1, "magnetic_order": "ferromagnetic"}, "run_times": {"this_property": ["Our DFT code, r²SCAN single point with Bader charges (16 atoms, 1,352 k-points, spin-polarised): 70 s on 16 vCPUs (AMD EPYC)."]}}